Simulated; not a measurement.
{"material": "amorphous ZrO₂", "defect": "holes trapped by the film itself, singly and as a closed-shell pair", "method": "These results are calculated by density functional theory, in the hybrid HSE06 unless a key names another functional. The film is modelled by 6 periodic cells, with no surface, which were chosen from 12 for a low energy and a wide gap. First the learned potential PET-MAD-S 1.6 quenched them from the melt at about 70 K/ps, with springs to keep hot anions from pairing. r²SCAN then aged each by keeping whichever of over 100 local disturbances lowered it, and r²SCAN+rVV10 relaxed it to zero stress. Plain r²SCAN then relaxed its atoms once more. Each site is one cell, with the deepest trap that was found in it at each charge. A pair can lie elsewhere than a single carrier, or switch several bonds, so U needn't be one trap's. Our plane-wave PAW DFT code relaxed each charge at fixed volume and spin, first in r²SCAN (500 eV) from distorted starts and from the neighbouring charges' structures, and then in HSE06 (450 eV) from the best of those, at Γ. Spin–orbit coupling and zero-point motion are left out. Charged cells have Kumagai and Oba's correction, and vertical levels that of Gake et al., both in our own code, with the film's dielectric constants from perturbation theory in r²SCAN, at Γ in one to three of its cells.", "known_error": "In our tests, mostly on vacancies, H and main-group guests in oxides and nitrides, a site's thermodynamic level in HSE06 moved by 0.05 eV in VASP at the same structures (root mean square), by 0.2 in a cell four times as large, and by 0.2 with 60% more starts, which moved a mean of six sites by 0.1. Most hardly moved, and a few by 1 eV or more. Those starts moved HSE06's vertical levels by 0.4 eV, and formation energies in both HSE06 and r²SCAN by 0.2, apart from two sites in Si₃N₄. Where we compared them, HSE06's gaps of such cells lay from about 1.5 eV under measured ones (SiO₂ and AlN) to about 1 over (Nb₂O₅), so whether a level near an edge is in a real film's gap isn't settled.", "check_against_measurements": "In HSE06, eleven vertical levels in amorphous oxides were 0.9 eV from measured absorption, photoemission and detrapping energies (root mean square), which misses our bar of 0.6, though an absorption also has the attraction that these leave out. The error in a change was 1.2 eV, against 2.1 for predicting none. HSE06's thermodynamic levels in two silicate glasses failed against redox potentials in melts: under 80% of pairs were in order, and changes were worse than predicting none. A melt compensates each charge and these cells don't, and the errors follow the defect's charge, by about 1 eV for each unit.", "definitions": "A level is the Fermi level at which two relaxed charges are equal in energy, whatever barrier lies between them. A vertical level keeps the atoms of its first charge, and has no attraction between electron and hole. Each method's edges are its own highest filled and lowest empty levels of the same cell with nothing added. They can be tail states, and they and the film's own traps can lie on the miscoordinated atoms that a fast quench leaves. U is the level at which a charge gains an electron less that at which it loses one. A carrier counts as spread if under about half of it lies in a sphere of 15 atoms' volume. So small a cell can't hold a shallow, hydrogen-like state. A state with no unpaired electron is spin-restricted. Each method has its own state of each charge, which is the lowest that it found, except that one with a spread carrier has to be 0.7 eV lower to count. Charges that weren't tried can be lower, as the film itself can trap further carriers. A bond is any contact within 0.45 Å of the covalent radii's sum that no third atom bridges at over 80°. An atom's spin or share is that in its Voronoi cell.", "charges_tried": ["+2", "+1", "0"], "site": "1 of 6", "the_host_cells_atoms_by_number_of_bonds_in_r2scan": {"O": {"2": 1, "3": 48, "4": 23}, "Zr": {"5": 1, "6": 12, "7": 23}}, "structure_before_relaxing_made_from_the_r2scan_host": {"lattice_angstrom": [[10.781, -0.243, 0.271], [-0.239, 11.402, 0.036], [0.272, 0.034, 10.858]], "positions_angstrom": {"O1": [11.08, 0.84, 10.55], "O2": [0.97, 1.37, 7.25], "O3": [10.12, 6.13, 8.56], "O4": [5.57, 4.63, 1.1], "O5": [1.54, 9.35, 1.35], "O6": [9.0, 8.12, 9.72], "O7": [5.75, 11.24, 7.45], "O8": [2.54, 5.81, 5.42], "O9": [9.94, 6.13, 0.72], "O10": [10.01, 3.56, 1.99], "O11": [0.52, 10.02, 9.43], "O12": [8.1, 4.27, 5.64], "O13": [11.04, 8.69, 3.85], "O14": [5.45, 4.95, 3.89], "O15": [10.36, 9.97, 7.36], "O16": [4.99, 7.62, 0.93], "O17": [-0.52, 7.84, 6.15], "O18": [5.62, 1.86, 1.36], "O19": [8.41, 4.07, 10.84], "O20": [6.07, 11.73, 3.92], "O21": [2.15, 5.17, 8.2], "O22": [10.06, 2.67, 4.63], "O23": [7.68, 6.67, 6.72], "O24": [0.89, 3.88, 10.21], "O25": [4.41, 1.62, 6.08], "O26": [2.54, 5.73, 0.32], "O27": [3.29, 10.88, 4.7], "O28": [9.12, -0.2, 4.6], "O29": [1.23, 0.35, 2.14], "O30": [2.76, -0.11, 10.47], "O31": [3.28, 3.02, 0.6], "O32": [5.83, 7.79, 3.59], "O33": [5.27, 1.02, 9.83], "O34": [-0.43, 5.56, 4.37], "O35": [0.93, 6.89, 2.11], "O36": [8.14, 5.87, 2.97], "O37": [4.39, 6.22, 8.71], "O38": [1.71, 8.08, 8.19], "O39": [9.53, 9.22, 1.45], "O40": [6.79, 6.54, 9.44], "O41": [3.18, 8.34, 5.77], "O42": [7.19, 1.91, 5.92], "O43": [7.02, 2.24, 8.62], "O44": [8.09, 4.61, 8.17], "O45": [1.83, 4.36, 2.76], "O46": [7.95, 9.43, 6.35], "O47": [5.34, 3.95, 9.29], "O48": [3.11, 2.7, 8.68], "O49": [8.62, 0.52, 7.54], "O50": [9.14, 12.41, 2.06], "O51": [3.34, 8.42, 10.37], "O52": [5.46, 3.86, 6.73], "O53": [7.6, 7.27, 0.99], "O54": [1.35, 13.51, 4.16], "O55": [4.26, 8.84, 8.1], "O56": [7.71, 1.47, 0.09], "O57": [8.6, 8.17, 4.15], "O58": [2.2, 3.26, 6.22], "O59": [4.01, -0.4, 2.04], "O60": [6.9, -1.09, 1.78], "O61": [2.76, 11.06, 7.49], "O62": [4.19, 2.66, 3.62], "O63": [8.66, 10.75, 9.94], "O64": [9.89, 2.33, 8.91], "O65": [3.8, 6.16, 2.57], "O66": [6.35, 9.64, 9.93], "O67": [5.17, 6.74, 6.21], "O68": [7.3, 2.79, 3.3], "O69": [0.91, -0.24, 4.74], "O70": [3.38, 8.62, 3.16], "O71": [10.54, 3.9, 6.92], "O72": [5.75, 9.67, 5.21], "Zr73": [6.19, 6.28, 2.16], "Zr74": [4.95, 2.17, 7.93], "Zr75": [7.76, 9.18, 0.33], "Zr76": [7.16, 0.15, 9.12], "Zr77": [3.02, 6.83, 7.28], "Zr78": [8.75, 6.02, 10.06], "Zr79": [9.77, 7.43, 2.54], "Zr80": [0.27, 10.77, 0.55], "Zr81": [10.62, 0.96, 3.77], "Zr82": [2.57, 9.82, 9.11], "Zr83": [2.13, -1.22, 3.24], "Zr84": [5.73, 3.05, 4.8], "Zr85": [5.13, 9.99, 3.16], "Zr86": [10.4, 0.12, 8.64], "Zr87": [6.22, 5.5, 7.68], "Zr88": [3.86, 4.08, 2.33], "Zr89": [1.07, 3.33, 8.03], "Zr90": [9.64, 2.4, 0.26], "Zr91": [5.27, 7.92, 9.79], "Zr92": [7.38, -0.11, 5.74], "Zr93": [3.96, 6.89, 4.46], "Zr94": [7.01, 7.96, 5.35], "Zr95": [8.51, 2.8, 7.26], "Zr96": [2.76, 7.63, 1.37], "Zr97": [10.51, 8.19, 8.39], "Zr98": [3.4, 4.5, 9.7], "Zr99": [1.14, 4.1, 4.72], "Zr100": [0.68, 5.1, 1.08], "Zr101": [4.07, 1.07, 11.47], "Zr102": [4.12, 10.05, 6.43], "Zr103": [8.82, 4.11, 3.72], "Zr104": [6.63, 3.13, 10.69], "Zr105": [2.4, 1.22, 5.74], "Zr106": [7.3, 1.0, 2.21], "Zr107": [9.49, 5.68, 6.56], "Zr108": [9.9, 9.42, 5.4]}}, "gap_in_hse06_ev": 5.28, "gap_in_r2scan_ev": 4.11, "levels": [{"charges": "+2/+1", "above_valence_edge_in_hse06_ev": 2.22, "below_conduction_edge_in_hse06_ev": 3.06, "above_valence_edge_in_r2scan_ev": 1.0}, {"charges": "+1/0", "above_valence_edge_in_hse06_ev": 0.94, "below_conduction_edge_in_hse06_ev": 4.34, "above_valence_edge_in_r2scan_ev": 0.28}, {"charges": "+2/0", "above_valence_edge_in_hse06_ev": 1.58, "below_conduction_edge_in_hse06_ev": 3.7, "above_valence_edge_in_r2scan_ev": 0.64}], "vertical_levels": [{"from_charge": "+1", "to_charge": "0", "above_valence_edge_in_hse06_ev": 2.43, "below_conduction_edge_in_hse06_ev": 2.85}], "u_by_charge_in_hse06_ev": {"+1": -1.27}, "states_in_hse06": [{"charge": "+2", "unpaired_electrons": 0, "carriers": "bound", "lowest_of_the_charges_tried_at_fermi_levels": "below 1.58 eV", "correction_included_in_hse06_ev": 0.25, "new_bonds_between_anions": ["O14–O36 at 1.46 Å"], "trapped_pairs": [{"what": "two holes, in a new bond", "mainly_on": [{"atom": "O14", "bonds": "O at 1.46, Zr at 2.21, Zr at 2.38 Å"}, {"atom": "O36", "bonds": "O at 1.46, Zr at 2.21, Zr at 2.28, Zr at 2.48 Å"}]}], "other_minima": [{"uncorrected_energy_over_this_in_hse06_ev": 0.79, "unpaired_electrons": 0}], "unpaired_electrons_tried_in_either_method": [0], "starts": {"HSE06": 2, "r²SCAN": 17}, "largest_force_ev_per_angstrom": 0.038, "relaxed_positions_of_atoms_that_moved_over_0.15_angstrom": {"O5": [1.3, 9.2, 1.39], "O7": [5.87, 11.06, 7.38], "O9": [10.02, 6.33, 0.84], "O10": [9.92, 3.71, 1.94], "O12": [8.12, 4.08, 5.64], "O13": [11.34, 8.68, 4.04], "O14": [6.16, 5.2, 3.93], "O23": [7.59, 6.58, 6.48], "O26": [2.62, 5.63, 0.41], "O27": [3.47, 10.87, 4.65], "O28": [9.27, -0.21, 4.62], "O33": [5.23, 0.92, 9.72], "O35": [1.15, 6.8, 2.2], "O36": [7.46, 5.8, 3.64], "O39": [9.53, 9.44, 1.39], "O46": [8.07, 9.31, 6.13], "O57": [8.87, 8.13, 3.9], "O62": [4.36, 3.22, 3.75], "O65": [3.91, 6.08, 2.67], "O67": [4.99, 6.67, 6.2], "Zr73": [6.04, 6.33, 2.03], "Zr79": [10.36, 7.84, 2.43], "Zr83": [2.26, -1.13, 3.27], "Zr84": [5.97, 3.03, 4.89], "Zr88": [3.67, 4.07, 2.18], "Zr92": [7.48, -0.21, 5.7], "Zr93": [3.88, 7.03, 4.49], "Zr94": [7.22, 7.86, 5.0]}}, {"charge": "+1", "unpaired_electrons": 1, "carriers": "bound", "correction_included_in_hse06_ev": 0.05, "atoms_with_most_spin": [{"atom": "O5", "spin": 0.81, "bonds": "Zr at 2.24, Zr at 2.25, Zr at 2.27 Å"}], "other_minima": [{"uncorrected_energy_over_this_in_hse06_ev": 0.09, "unpaired_electrons": 1}, {"uncorrected_energy_over_this_in_hse06_ev": 0.25, "unpaired_electrons": 1}], "unpaired_electrons_tried_in_either_method": [1], "starts": {"HSE06": 6, "r²SCAN": 11}, "largest_force_ev_per_angstrom": 0.013, "relaxed_positions_of_atoms_that_moved_over_0.15_angstrom": {"O4": [5.61, 4.57, 1.25], "O7": [5.85, 11.08, 7.45], "O13": [11.07, 8.76, 3.7], "O14": [5.96, 5.31, 4.1], "O16": [4.99, 7.46, 0.92], "O22": [10.19, 2.69, 4.52], "O25": [4.3, 1.35, 6.34], "O26": [2.64, 5.58, 0.45], "O30": [2.69, -0.24, 10.6], "O36": [8.35, 5.86, 2.87], "O50": [9.25, 12.32, 2.01], "O61": [2.58, 10.87, 7.5], "O62": [4.37, 3.08, 3.78], "O65": [3.89, 6.06, 2.7], "Zr80": [0.15, 10.92, 0.54], "Zr84": [6.03, 3.4, 4.8], "Zr88": [3.74, 4.05, 2.23], "Zr96": [2.86, 7.49, 1.44], "Zr103": [8.96, 4.13, 3.68]}}, {"charge": "0", "unpaired_electrons": 0, "lowest_of_the_charges_tried_at_fermi_levels": "above 1.58 eV", "unpaired_electrons_tried_in_either_method": [0], "starts": {"HSE06": 2, "r²SCAN": 5}, "largest_force_ev_per_angstrom": 0.021}]}